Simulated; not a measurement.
{"formula": "Ag5Al4", "space_group": "C2/m", "property": "relaxed structure and formation energy", "method": {"name": "r²SCAN", "program": "dft", "known_error": "On alloys and other crystals with few anions or none in our tests, it missed measured formation enthalpies by 0.05 eV per atom and volumes by 1.5% on average. Its competing phases and elements may have used any of our builds. Put on one zero, their energies agreed within 0.13 meV per atom in nine of ten, but about one magnetic run in fifty ended in another state."}, "notes": ["A learned potential took the relaxation's first steps, and DFT finished it. No distortion of lower symmetry was looked for, except any that an order of spins or orbitals brings, so the crystal may be unstable against one.", "The hull is built from a list of measured and predicted phases of these elements, in the same method. Most of those were relaxed by a learned potential and then loosely by DFT, which in a few left the potential's cell as it was.", "In our tests the cohesive energies of 22 transition metals missed by 0.4 eV per atom on average, and a compound carries its elements' errors in proportion.", "The states at the Fermi level are averaged over about 0.1 eV.", "A label such as Ag1 counts that element's sites, in the structure's order.", "The formation energy is relative to fcc Ag and fcc Al."], "values": {"formation_energy_eV_per_atom": -0.016, "energy_above_hull_meV_per_atom": 31, "cohesive_energy_eV_per_atom": 3.21, "band_gap_eV": 0.0, "states_at_fermi_level_per_eV_per_atom": 0.26, "unenhanced_sommerfeld_coefficient_mJ_per_K2_per_mol_of_atoms": 0.61, "density_g_per_cm3": 7.27, "volume_Å3_per_atom": 16.42, "magnetic_order": "none", "dimensions_of_bonding": 3, "is_polar": false, "nearest_neighbours_Å": {"Ag–Al": 2.72}, "neighbours": {"Ag1": "6 Al (2 at 2.77 and 4 at 2.82 Å) and 6 Ag (4 at 2.86 and 2 at 2.98 Å) [cuboctahedron]", "Ag2": "6 Al at 2.72 to 2.88 Å and 6 Ag (2 at 2.90, 3 at 2.98 and 1 at 3.06 Å) [cuboctahedron]", "Ag3": "5 Al at 2.78 to 2.90 Å and 7 Ag at 2.86 to 3.03 Å [cuboctahedron]", "Al1": "7 Ag at 2.76 to 2.88 Å and 5 Al (2 at 2.88, 1 at 2.89 and 2 at 2.91 Å) [cuboctahedron]", "Al2": "7 Ag at 2.72 to 2.90 Å and 5 Al (2 at 2.86, 2 at 2.88 and 1 at 2.89 Å) [cuboctahedron]"}, "lowest_mixture_of_other_formulas": [{"formula": "AgAl", "space_group": "Pmmn", "share_of_atoms": 0.778, "formation_energy_eV_per_atom": -0.043, "structure_is_from": "Alexandria"}, {"formula": "Ag3Al", "space_group": "R3", "share_of_atoms": 0.222, "formation_energy_eV_per_atom": -0.064, "structure_is_from": "the Materials Project"}], "energy_above_that_mixture_meV_per_atom": 31}, "structure": {"cell": {"a": 12.03, "b": 4.013, "c": 6.527, "beta": 110.33}, "sites": [["Ag", "2a", 0, 0, 0], ["Ag", "4i", 0.1234, 0, 0.6757], ["Ag", "4i", 0.4388, 0, 0.6671], ["Al", "4i", 0.2198, 0, 0.3285], ["Al", "4i", 0.3364, 0, 0.0085]], "relaxed_in": "r²SCAN", "before_relaxation": {"source": "a calculated one from the Alexandria database", "space_group": "C2/m", "cell": {"a": 12.301, "b": 4.002, "c": 6.741, "beta": 112.47}, "sites": [["Ag", "2a", 0, 0, 0], ["Ag", "4i", 0.1235, 0, 0.681], ["Ag", "4i", 0.4381, 0, 0.6634], ["Al", "4i", 0.2203, 0, 0.3315], ["Al", "4i", 0.337, 0, 0.0084]]}}, "notes_on_the_results": {"notes": ["Another structure of this formula, one from Alexandria in space group P-1, lies 9 meV per atom below the crystal. That structure has a formation energy of −0.026 eV per atom and 16.4 Å³ per atom, and is listed with 9 atoms in its primitive cell. On its own mesh of k-points, that structure's gap is zero in r²SCAN.", "No lower state came from starting with parallel spins."]}, "run_times": {"relaxation_and_ground_state": ["The learned potential PET-MAD, first guess at the structure, which DFT may not use (9 atoms): 12 s on 4 vCPUs (Intel Xeon).", "r²SCAN single point, 2 runs (9 atoms): 10 s (225 k-points, light settings) and 12 s (72 k-points, spin-polarised) on 4 vCPUs (Intel Xeon).", "r²SCAN single point, 3 runs (9 atoms): from 5 s (225 k-points, spin-polarised, light settings) to 13 s (640 k-points) on 16 vCPUs (Intel Xeon), summing to 25 s.", "r²SCAN relaxation (9 atoms, 288 k-points, 6 steps): 10 s on 16 vCPUs (Intel Xeon).", "r²SCAN single point with band energies (9 atoms, 300 k-points, bands at 424 k-points): 11 s on 16 vCPUs (Intel Xeon).", "Together these used 15 vCPU-minutes."]}}